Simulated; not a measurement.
{"formula": "Pd6Sn2P", "space_group": "P-62m", "property": "electron–phonon coupling and superconductivity", "method": {"name": "An attempt at harmonic phonons and their coupling to the electrons by linear response in PBEsol, with spin–orbit coupling, and then at the isotropic Eliashberg equations, with an assumed μ* of 0.13, the conventional value (arXiv:cond-mat/9604124), which we take at the phonons' root mean square energy", "program": "dft"}, "notes": ["The second relaxation has no spin–orbit coupling.", "It's in PBEsol since we don't run r²SCAN's linear response with spin–orbit coupling."], "caution": "Some of these results are doubtful; see the notes after them.", "structure": {"cell": {"a": 6.979, "c": 3.43}, "sites": [["Pd", "3f", 0.2453, 0, 0], ["Pd", "3g", 0.6153, 0, 0.5], ["Sn", "2c", "1/3", "2/3", 0], ["P", "1b", 0, 0, 0.5]], "relaxed_in": "r²SCAN", "starting_structure": "a calculated one from the Alexandria database"}, "values": {"electron_phonon_coupling_lambda": null, "superconducting_temperature_K": null}, "ground_state": {"method": "r²SCAN", "program": "dft", "energy_above_hull_meV_per_atom": 4, "magnetic_order": "none"}, "notes_on_the_results": {"notes": ["No value is given. Its phonons are real at the calculated wavevectors but come out imaginary between them, as they do in a crystal that is nearly unstable, or on a mesh that is too coarse. There were 2 runs, in which the phonons' mesh, the k-points and the Fermi surface's mesh stood for supercells of the following widths. At 14, 27 and 82 Å, a calculated phonon was imaginary, at 2.0i meV. At 17, 34 and 102 Å, some phonons came out imaginary between the calculated wavevectors, and λ was 0.31. No larger mesh was tried, by our limits on a calculation's memory and time.", "The run's numbers follow all the same. They may be far off.", "The DFT code relaxed the crystal again in PBEsol, where its volume is 2.2% smaller. Linear response gave its harmonic phonons and their coupling to the electrons, with spin–orbit coupling, on a mesh that stands for a supercell 17 Å wide. The electrons' smearing of 0.4 eV, with which the phonons were calculated, can hide a weak charge-density wave. For the sums over the Fermi surface, the phonons and their coupling were interpolated onto a much denser mesh.", "Coupling: λ = 0.31, with 0.19 states per eV per atom at PBEsol's Fermi level. The phonons that couple have a logarithmic mean of 4.1 meV and a root mean square of 11.2 meV, so λ⟨ω²⟩ = 39 meV². That product goes inversely as the mass of the atoms that move, so it weighs light atoms most, and compares the strength of scattering only between crystals of like masses. The highest phonon is 49.7 meV.", "Phonons under 4.7 meV give half of λ. By wavevector, the 16% of the zone that couples most strongly gives half. The three lowest of the 27 branches give 66%. By the atoms that move, Pd gives 0.25, Sn gives 0.04 and P gives 0.03.", "Transition: the isotropic Eliashberg equations give none down to 0.1 K with an assumed repulsion of μ* = 0.13, or even 0.10.", "The coupling makes the electrons 1 + λ = 1.31 times as heavy, and with that their heat capacity over the temperature is γ = 5.17 mJ/(mol K²) per formula unit. The bands alone give a plasma energy of E = 4.1 eV and a Fermi speed of v = 0.73 × 10⁶ m/s, in the mean over directions. With no isotropic transition, no gap, penetration depth or coherence length is given.", "With an eighth of the points on the mesh for the Fermi surface, λ comes out 11% lower. That is usually mostly the coarser mesh's own error, and no error bar. The full mesh's density of states is within 3% of the converged one. These numbers are from the run at 17, 34 and 102 Å. The usual correction of the interpolated phonons, from a finer mesh of k-points, couldn't be had, so they are interpolated plainly, which can put λ a fifth or more off."], "on_the_method": {"known_error": "In our tests on 11 heavy superconductors it gave 0.4 to 3.4 times the measured transition temperatures, and typically 0.8 times. Those runs had passed the checks that this one failed."}}, "run_times": {"this_property": ["PBEsol single point, 2 runs (9 atoms): 9 s (112 k-points) and 14 s (735 k-points) on 4 vCPUs (Intel Xeon).", "PBEsol relaxation (9 atoms, 297 k-points, 6 steps): 39 s on 4 vCPUs (Intel Xeon).", "PBEsol+SOC DFPT electron–phonon coupling with its ground state, Boltzmann resistivity and Eliashberg equations, completed despite an imaginary phonon (9 atoms, 128 k-points, 16-point q-mesh, 3,456-point fine k- and q-mesh): 22 min on 60 vCPUs (Intel Xeon).", "PBEsol+SOC DFPT electron–phonon coupling with its ground state, Boltzmann resistivity and Eliashberg equations (9 atoms, 360 k-points, 45-point q-mesh, 9,720-point fine k- and q-mesh): 55 min on 60 vCPUs (Intel Xeon).", "Together these used 77 vCPU-hours."]}}